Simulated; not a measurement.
{"formula": "Si3N4", "space_group": "P6_3/m", "property": "point defect", "of": {"defect": "Sn on Si's site"}, "method": {"name": "r²SCAN supercell at one k-point, searched from several starting structures in PBEsol, corrected for its size, and set against HSE06's band edges, with the energies of the states that are stable or nearly so from a larger supercell of 168 atoms", "program": "VASP 6.6.1, with our DFT code for the band edges and the permittivity, and pydefect 0.10.1 for the correction", "known_error": "This sort of defect wasn't checked systematically, but donors' levels deeper than 0.1 eV were 0.4 eV from measured ones on average, and anion vacancies' 0.6 eV; formation energies were 0.5 eV off for Schottky and Frenkel pairs, nearly all in halides, and a like calculation of neutral oxygen vacancies was 0.8 eV off; those tests had no larger supercell."}, "notes": ["The remaining notes are on the crystal's structure and ground state.", "The gap in r²SCAN is typically 20 to 30% too narrow, by our tests."], "caution": "Some of these results are doubtful; see the notes after them.", "values": {"host_band_gap_eV": 5.77, "stable_charges": [0, -2], "transition_levels": [{"charges": "0/-2", "above_valence_band_eV": 4.25, "below_conduction_band_eV": 1.52}], "formation_energy_with_fermi_level_at_valence_band_top_eV": {"0": 2.9, "-1": 8.05, "-2": 11.4, "-3": 17.68, "-4": 23.24}, "formation_energy_with_fermi_level_in_mid_gap_eV": 2.9, "growth_for_these_energies": {"favours_the_defect": "most", "chemical_potentials_from_elements_at_0_K_eV": {"Sn": 0.0, "Si": -1.62}, "in_equilibrium_with": ["N₂ gas at 1000 K and 1 bar", "elemental Sn"]}}, "structure": {"cell": {"a": 7.606, "c": 2.906}, "sites": [["Si", "6h", 0.1755, 0.4061, 0.25], ["N", "2c", "1/3", "2/3", 0.25], ["N", "6h", 0.3303, 0.2991, 0.25]], "relaxed_in": "r²SCAN", "starting_structure": "a measured one from the Crystallography Open Database"}, "ground_state": {"method": "r²SCAN", "program": "our DFT code", "energy_above_hull_meV_per_atom": 0, "magnetic_order": "none"}, "notes_on_the_results": {"notes": ["Charges from +2 to −4 were calculated, in a supercell of 84 atoms whose images lie 9.6 Å apart. There, at one mean-value k-point, away from Γ, VASP relaxed 36 defect structures with PBEsol, and then, with r²SCAN, the best at each charge that the defect held. A relaxation stops, often at its first step in the second functional, once it is predicted to gain under 4 meV more in the first or 8 meV in the second, and that gain is counted. One that runs out of steps may have up to 50 meV left. The size correction (after Kumagai and Oba) uses a static permittivity of 7.7.", "Aligned by the mean electrostatic potential, HSE06's valence-band top lies 0.68 eV below r²SCAN's, and its conduction-band bottom 0.11 eV above r²SCAN's, whose gap is 4.98 eV with the supercell's settings. Unless it is said below, a deep level stays put while those edges move, so its depth changes by that edge's shift.", "With r²SCAN, VASP also relaxed the states that are stable or nearly so in a larger supercell, of 168 atoms whose images lie 13.2 Å apart, and corrected them likewise. That changed their energies by −0.02 eV at +1 with the hole trapped, −0.03 eV at 0, −0.02 eV at −1, +0.04 eV at −2 and +0.23 eV at −4. The results include those changes, while the structures, the relaxation that follows a capture and any other state's energy are the first cell's. Counting from the valence-band top, the first cell alone gave (+1/0) at 0.23 eV; (0/−2) at 4.21 eV. Not all of that is settled.", "The level (0/−2) takes more than one electron at once (negative U), and there the charge −1 lies 0.90 eV higher.", "At a charge of 0, it has 4 N at 1.97 Å, where Si had 4 N at 1.73 Å. At a charge of −2, it has 4 N at 2.12 to 2.56 Å, where Si had 4 N at 1.73 Å (of which 1 N is now 3.59 Å away), and lies 1.8 Å off the site. At a charge of +1 the defect has the localised hole. 53% of its orbital is on one N, with 27% in all on two more N nearby. The first N's 2 bonds to Si, of 1.70 Å, lengthen by 0.07 Å, and its bond to Sn, of 1.97 Å, lengthens by 0.05 Å.", "The following capture's numbers are only for information, and aren't settled, since the energy of one of its two charges isn't. At a charge of +1 the defect can capture an electron from the conduction-band bottom, which frees 5.55 eV. The atoms then move, by 1.2 amu^½ Å in mass-weighted distance, and give 0.68 eV to phonons, so the emission peaks at 4.86 eV. Of that relaxation, 0.22 eV is the correction for the cell's size, mostly for the ions' polarisation beyond it. The motion and its forces are only those within the cell. By the forces that set off that motion, the phonons' mean energy is 85 meV, and so the Huang–Rhys factor is 8.1. That makes the band 0.57 eV wide at half its height in the cold, and 0.59 eV at 300 K. The two states' parabolas cross 8.7 eV up, which is the classical barrier to capture without light. Any error in HSE06's gap passes into these energies.", "A hole traps itself beside it by 0.22 eV, and in the perfect crystal by 0.16 eV, so the defect hardly binds it, and the energy and levels at a charge of +1 aren't counted.", "These numbers aren't settled, and are only for information. With the Fermi level at the valence-band top, the formation energy came out at 2.68 eV at a charge of +1. A localised carrier's energy is from an orbital of the distorted cell without it, and moves with its band edge from r²SCAN to HSE06. Counted from the valence-band top, the runs put the level (+1/0) at 0.22 eV.", "N₂ is taken as no richer than at 1000 K and 1 bar, and all else is at 0 K. With the Fermi level less than 0.07 eV below the conduction-band bottom its energy is below zero, so it would form until it had pushed the Fermi level back. The supercell's shape and volume were held, and the strain around this Sn reaches its images, so the formation energies may be too high or too low.", "The size correction reaches 2.1 eV in the first supercell, so the energy at a charge of −3 and −4 is less sure. An electron that might trap itself beside it wasn't sought. Only the nearest neighbours are listed, so longer bonds may be left out. HSE06 often makes so wide a gap too narrow, by a few tenths of an eV or, in the widest, by over 2 eV, so levels may lie further from one edge or both than is given, and one just inside the true gap may be missed. The edges' error also passes into the formation energies of charged states, and of those with a shallow or localised carrier.", "The functionals r²SCAN and HSE06 agree that this defect can turn negative (an acceptor level), and that it is stable at a charge of 0 and −2. A level counts here however deep it is, and needn't dope the crystal. Further charges may be stable in HSE06. The one level that can be compared is (0/−2): r²SCAN and HSE06 put it 74% and 75% of the way up their gaps, and differ by 1% of the gap. These results aren't independent: the hybrid starts from r²SCAN's structures and spins and tries no other charge, and r²SCAN takes HSE06's band edges. The defect wasn't calculated in DD-RSH-CAM.", "Across a series of dopants on Si's site in this crystal, r²SCAN, HSE06 and DD-RSH-CAM mostly agree on the trend of the levels that all three give as values. Among 17 dopants, 121 pairs of those levels have the same charges and lie at least 5% of the gap apart in some functional, and all three put 120 of these pairs in the same order. That leaves out any level that one of them doesn't settle, on which they may agree less. On whether a dopant can turn positive, negative, both or neither anywhere in the gap, they agree for 11 of the 12 whose stable charges all three give."]}, "run_times": {"this_property": ["Our DFT code, r²SCAN single point (14 atoms, 72 k-points): 5 s on 4 vCPUs (AMD EPYC).", "Our DFT code, HSE06 single point with band energies (14 atoms, 63 k-points, bands at 6 k-points): 34 s on 16 vCPUs (AMD EPYC).", "Our DFT code, r²SCAN single point with band energies (14 atoms, 160 k-points, bands at 4 k-points): 6 s on 4 vCPUs (AMD EPYC).", "Our DFT code, r²SCAN DFPT Γ-point phonons, permittivity and Born charges with their ground state (14 atoms, 72 k-points, further k-points of its own for the field's response): 18 s on 16 vCPUs (AMD EPYC).", "pydefect, finite-size charge corrections, 45 runs: 2 to 5 s each on 4 vCPUs (AMD EPYC), summing to 2.2 min.", "Its runs, timed or not, include those on the perfect crystal, and any on an element, but not those behind its hull of competing phases."]}}